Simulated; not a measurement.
{"formula": "BaSr2PbCl8", "space_group": "Pmmm", "property": "relaxed structure and formation energy", "method": {"name": "r²SCAN+rVV10", "program": "dft"}, "notes": ["A learned potential took the relaxation's first steps, and DFT finished it. No distortion of lower symmetry was looked for, except any that an order of spins or orbitals brings, so the crystal may be unstable against one.", "The values with spin–orbit coupling rest on a further run, with no atom moved. All the others leave it out. In our tests on four compounds of Pb, formation energies lay 0.12 eV per atom below measured enthalpies on average without the coupling, and 0.03 below with it.", "The hull is built from a list of measured and predicted phases of these elements, in the same method. Most of those were relaxed by a learned potential and then loosely by DFT, which in a few left the potential's cell as it was.", "Without spin–orbit coupling, which lowers free atoms of Tl, Pb, Bi and Po, the cohesive energy is too high.", "A label such as Cl1 counts that element's sites, in the structure's order.", "The formation energy is relative to bcc Ba, fcc Sr (ferromagnetic in r²SCAN+rVV10, unlike the real metal; the moments lower that metal by about 8 meV per Sr atom), fcc Pb and Cl₂ molecules.", "Our list of phases has no other structure of this formula, so none was compared.", "Without spin–orbit coupling, the gap in r²SCAN+rVV10 of a halide of Tl or Pb is typically about 10% too narrow.", "With spin–orbit coupling a gap in r²SCAN+rVV10 is usually too narrow, so it needn't be nearer the real one than the gap without."], "values": {"formation_energy_eV_per_atom": -2.568, "energy_above_hull_meV_per_atom": 23, "cohesive_energy_eV_per_atom": 4.21, "band_gap_eV": 4.78, "gap_is_direct": true, "least_direct_gap_eV": 4.78, "density_g_per_cm3": 3.83, "volume_Å3_per_atom": 29.05, "magnetic_order": "none", "formation_energy_with_spin_orbit_eV_per_atom": -2.54, "band_gap_with_spin_orbit_eV": 3.9, "least_direct_gap_with_spin_orbit_eV": 4.0, "dimensions_of_bonding": 3, "is_polar": false, "nearest_neighbours_Å": {"Pb–Cl": 3.0, "Sr–Cl": 3.01, "Ba–Cl": 3.1}, "neighbours": {"Ba": "8 Cl (4 at 3.10 and 4 at 3.13 Å) [BaCl₈ cube]", "Sr": "8 Cl (2 at 3.01 and 6 at 3.03 Å) [SrCl₈ cube]", "Pb": "8 Cl (4 at 3.00 and 4 at 3.05 Å) [PbCl₈ cube]", "Cl1": "2 Sr at 3.03 Å and 2 Ba at 3.10 Å", "Cl2": "2 Sr at 3.01 Å and 2 Pb at 3.05 Å", "Cl3": "1 Pb at 3.00 Å, 2 Sr at 3.03 Å and 1 Ba at 3.13 Å"}, "lowest_mixture_of_other_formulas": [{"formula": "Ba2SrCl6", "space_group": "P-62m", "share_of_atoms": 0.375, "formation_energy_eV_per_atom": -3.001, "structure_is_by_analogy": true}, {"formula": "SrCl2", "space_group": "Pnma", "share_of_atoms": 0.375, "formation_energy_eV_per_atom": -2.932, "structure_is_by_analogy": true}, {"formula": "PbCl2", "space_group": "Pnma", "share_of_atoms": 0.25, "formation_energy_eV_per_atom": -1.464, "structure_is_from": "the Materials Project"}], "energy_above_that_mixture_meV_per_atom": 23}, "structure": {"cell": {"a": 4.99, "b": 7.051, "c": 9.909}, "sites": [["Ba", "1a", 0, 0, 0], ["Sr", "2t", 0.5, 0.5, 0.255], ["Pb", "1c", 0, 0, 0.5], ["Cl", "2o", 0.5, 0.262, 0], ["Cl", "2p", 0.5, 0.2476, 0.5], ["Cl", "4u", 0, 0.2562, 0.2579]], "relaxed_in": "r²SCAN+rVV10", "before_relaxation": {"source": "a calculated one from the Alexandria database", "space_group": "Pmmm", "cell": {"a": 5.067, "b": 7.148, "c": 10.036}, "sites": [["Ba", "1a", 0, 0, 0], ["Sr", "2t", 0.5, 0.5, 0.2552], ["Pb", "1c", 0, 0, 0.5], ["Cl", "2o", 0.5, 0.2619, 0], ["Cl", "2p", 0.5, 0.2473, 0.5], ["Cl", "4u", 0, 0.2563, 0.2589]]}}, "notes_on_the_results": {"notes": ["Through its 8 Cl, Ba shares edges with 2 Ba, 8 Sr and 2 Pb. Through its 8 Cl, Sr shares edges with 4 Ba, 4 Sr and 4 Pb. Through its 8 Cl, Pb shares edges with 2 Ba, 8 Sr and 2 Pb.", "The SrCl₂ in the mixture lies 9 meV per atom below a measured form, which is in space group Fm-3m (COD 1541509).", "No moments survive from a start with parallel spins.", "The band gap is direct, at the zone-boundary point k = (0, 0.5, 0.5). The conduction bands are as low at the zone-boundary point k = (0, 0.5, 0), to within 0.01 eV. Here k is in the reciprocal axes of the conventional cell."], "on_the_method": {"known_error": "On compounds with a large volume per atom in our tests, it missed measured formation enthalpies by 0.06 eV per atom and volumes by 1.7% on average. Its competing phases and elements may have used any of our builds. Put on one zero, their energies agreed within 0.13 meV per atom in nine of ten, but about one magnetic run in fifty ended in another state."}}, "run_times": {"relaxation_and_ground_state": ["The learned potential PET-MAD, first guess at the structure, which DFT may not use (12 atoms): 17 s on 4 vCPUs (AMD EPYC).", "r²SCAN+rVV10 single point, 2 runs (12 atoms): 9 s (36 k-points, spin-polarised) and 11 s (16 k-points) on 4 vCPUs.", "r²SCAN+rVV10 relaxation, 2 runs (12 atoms): 6 s (36 k-points, 5 steps) and 9 s (108 k-points, 2 steps) on 16 vCPUs (Intel Xeon).", "r²SCAN+rVV10 single point with band energies, 2 runs (12 atoms, 36 k-points): 12 s (bands at 56 k-points) and 12 s (bands at 31 k-points) on 16 vCPUs (Intel Xeon).", "r²SCAN+rVV10 single point with band energies (12 atoms, 36 k-points, bands at 20 k-points): 21 s on 4 vCPUs (Intel Xeon).", "r²SCAN+rVV10+SOC single point with band energies, 2 runs (12 atoms, 16 k-points): 14 s (bands at 12 k-points) and 18 s (with a search for the band edges over many further k-points) on 16 vCPUs (Intel Xeon).", "Together these used 23 vCPU-minutes."]}}